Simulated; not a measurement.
{"formula": "Sc4IrIn3", "space_group": "P4/mmm", "property": "magnetic ground state among collinear orders", "method": {"name": "r²SCAN", "program": "dft", "known_error": "On metals with no moment on V to Ni or in an f shell in our tests, it told rightly whether a magnet has a net moment or is an antiferromagnet in 4 of 7, gave moments to 7 of 18 that have no magnetic order, and made weak magnets' moments several times too large. Its competing phases and elements may have used one too. Put on one zero, their energies agreed within 0.13 meV per atom in nine of ten, but about one magnetic run in fifty ended in another state."}, "notes": ["The moments are spins alone, and a site's is that within a sphere whose radius is about 0.4 of its atom's shortest bond.", "A label such as Sc2 counts that element's sites, in the structure's order.", "The values with spin–orbit coupling rest on a further run, with no atom moved and the spins started along c. All the others leave it out.", "r²SCAN can give a metal moments that are too large, or that the real one lacks, and can choose the wrong order."], "caution": "Some of these results are doubtful; see the notes after them.", "structure": {"cell": {"a": 3.162, "c": 16.715}, "sites": [["Sc", "2g", 0, 0, 0.0992], ["Sc", "2g", 0, 0, 0.3673], ["Ir", "1c", 0.5, 0.5, 0], ["In", "1d", 0.5, 0.5, 0.5], ["In", "2h", 0.5, 0.5, 0.2368]], "relaxed_in": "r²SCAN", "starting_structure": "a calculated one from the Alexandria database"}, "values": {"magnetic_order": "antiferromagnetic", "kind_of_order_is_decided_in_this_method": false, "net_moment_μB_per_formula_unit": 0.0, "site_moments_μB": {"Sc2": [0.41, -0.41]}, "with_spin_orbit": {"sizes_of_spin_moments_μB": {"Sc": {"from": 0.01, "to": 0.46}}}, "without_it_on_the_same_k_points": {"sizes_of_spin_moments_μB": {"Sc": {"from": 0.01, "to": 0.46}}}, "list_of_orders": [{"order": "spins opposed in none of the Sc2–Sc2 pairs at 3.16 Å, all at 4.44 Å, none at 4.47 Å and none at 12.28 Å", "energy_meV_per_magnetic_atom": -2.6}, {"order": "the ground state's order (spins opposed in none of the Sc2–Sc2 pairs at 3.16 Å, all at 4.44 Å, none at 4.47 Å and all at 12.28 Å)", "energy_meV_per_magnetic_atom": -2.5}, {"order": "spins opposed in none of the Sc2–Sc2 pairs at 3.16 Å, none at 4.44 Å, none at 4.47 Å and all at 12.28 Å", "energy_meV_per_magnetic_atom": -0.7}, {"order": "parallel spins", "energy_meV_per_magnetic_atom": 0}]}, "ground_state": {"method": "r²SCAN", "program": "dft", "energy_above_hull_meV_per_atom": 5}, "notes_on_the_results": {"notes": ["By their coarse meshes of k-points, the list's energies can be several meV off.", "The magnetic order is undecided, since the lowest states are too close to rank with confidence. One of them has a net moment of 1.0 μB per formula unit, and the values are for another. Spins are parallel out to 3.16 Å, and opposed in all of the Sc2–Sc2 pairs at 4.44 Å and in none at 4.47 Å. The spins form alternating (001) layers, 4.4 to 12.3 Å apart.", "This is the lowest state found from 13 collinear starts. The list's distances and energies, per magnetic atom, are from rougher runs with fewer k-points, on the structure relaxed from parallel spins. With the full k-points, and relaxed only where that promised a gain, this state lies 1.8 meV per magnetic atom below parallel spins. Relaxing this order promised next to no gain, so its structure is the one to which the parallel start relaxed. The order that is lowest in the list has no final run to set against this one, so the pattern of the opposed spins is in doubt. The list leaves out further states, from +24 up. The atoms that count as magnetic here are half of the Sc."]}}